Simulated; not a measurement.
{"title": "A matched pair for the selective deposition of Ru: Ru(EtCp)₂, with aniline as the inhibitor, on Ru(0001) and on TiO₂", "precursor": "Ru(EtCp)₂ [bis(ethylcyclopentadienyl)ruthenium]", "inhibitor": "aniline", "co-reactant": "H₂ [hydrogen]", "series": ["Selective deposition: each precursor, after aniline, on two surfaces. The first is bare Ru(0001), and the second is amorphous TiO₂ with 4.1 OH per nm²", "Selective deposition: Ru(EtCp)₂ [bis(ethylcyclopentadienyl)ruthenium], after each inhibitor, on two surfaces. The first is bare Ru(0001), and the second is amorphous TiO₂ with 4.1 OH per nm²", "Selective deposition: Ru(EtCp)₂ [bis(ethylcyclopentadienyl)ruthenium], after aniline, on two surfaces. The first is bare Ru(0001), and the second is each member in turn"], "method": "Plane-wave PAW DFT, on periodic slabs. Learned potentials quenched any glass and proposed the poses and paths, and r²SCAN+rVV10 refined the lowest, so it gives the structures, bond lengths and charges. The other functionals' energies are single points on those structures, with hybrids only where the slab has a gap. A lower pose or path may exist, and only a few sorts of first reaction were searched. On a layer those were up to three sorts at what is left of the surface, and one attack on the inhibitor.", "known_errors": "Such calculations failed our test of whether they predict a measured selectivity. A kinetic rule, which we fixed beforehand, turned their energies into a call of growth on one surface, on the other, or with no selectivity. It was right for 22 of 50 published cases (44%), where always saying “no selectivity” is right for 25. Of the 25 selective cases it got 6 and had 3 backwards, and it called 9 of the other 25 selective. Where all the functionals agreed it was right for 19 of 38. On 24 further cases it got 11, as does that same guess. This tests the slabs, the energies and that rule together, and says nothing of any one energy's accuracy. The simpler comparisons of rates that are given here weren't tested themselves, and neither they nor the methods' agreement should be read as a forecast of whether or where a film grows. Each surface is one small, ideal patch, which is taken to stay as it is. A rate is that of the most reactive site that was found, however scarce, so a face with few such sites can seem as reactive as one with many. Steps, grain boundaries, dirt, later reactions, the precursor's decomposition in the gas and the growth of nuclei are left out, so a ratio of first steps' rates isn't a film's selectivity. This method's transition states missed our check against measurements: r²SCAN+rVV10 put 18 of 19, mostly of small molecules on silicon and metals, lower against the gas than experiments do, and was off by 0.38 eV on average (76% of their mean size, or 3.7 decades in a rate at 250 °C), and rev-vdW-DF2 by 0.30 eV (59%). A second check judged r²SCAN+rVV10's mean errors by pass marks that we fixed beforehand. Its measurements are mostly of small molecules, and its desorptions mostly of weakly bound ones, near 200 K. The 55 free-energy barriers to desorption from metals were 22% off, mostly too high, which passes, but is no better than guessing one value for all (rev-vdW-DF2 was 30% off, mostly too low, and misses). Without Au and Ag r²SCAN+rVV10's error is 32%, which would miss. The 31 on bare oxides and graphite were 18% off, which passes (rev-vdW-DF2 was 29% off, and misses). The 20 prefactors of desorption were 1.5 decades off, mostly too high, which only just passes, but is no better than guessing one value for all. The 16 free-energy barriers to a first reaction on metals were 26% off, mostly too low, which misses (rev-vdW-DF2 was 26% off, mostly too low, and misses). The 14 free-energy barriers to a layer's decomposition on metals were 51% off, mostly too high, which misses, and is no better than guessing one value for all (rev-vdW-DF2 was 50% off, and misses). The worst was four times too high, in a perfect layer that left its fragments no free site, and 3 more layers gave no value. The 10 chances that a precursor reacts at a collision were 4.2 decades off, too high in 8, which misses, and is no better than guessing one value for all (rev-vdW-DF2 was 4.0 decades off, too high in 8, and misses). About half of those references are our estimates from the dose that saturates a face, whereas the calculation is for its best site. The 12 chances that H₂ or CH₄ reacts at a collision with a metal were 1.6 decades off, too high in 12, which passes (rev-vdW-DF2 was 1.0 decades off, too high in 10, and passes). The 43 full layers' densities were 27% off, which misses. On metals the outcome was right for 42 of 43 molecules that react on heating, and 18 of 27 that leave whole, which misses. Another 5 of its slowest cases hadn't ended. No rate was checked for a precursor of Mo, Ru or Hf, on a native oxide, or for any precursor on a layer.", "definitions": "Energies are electronic ones, in eV, with no zero-point term. A binding energy, a top and a reaction energy count from the surface and the molecule apart, and are negative where they lie lower. A reaction's top is its highest saddle, or what stands in for one, and its products may lie higher still. Its barrier is that top above the whole molecule's bound state, as it's given. No barrier was searched between that state and the gas or a path's start, so the desorption barrier is taken as the binding's size. A reaction's values are those of the site where its path was followed, and its product may lie lower at another. A table of the fastest reaction's rates takes each method's own fastest at each temperature. But on a layer each reaction's way in from the gas was followed too, and gives the top where it's the harder step. A layer's loss counts from the intact layer, with any co-reactant apart. It's that of one of the better-held molecules, so a weaker one may go sooner, and the last ones later. A method that has no value for it is given r²SCAN+rVV10's in the fates. Those and the uptakes are a freshly dosed layer's, before any co-reactant. A star marks what is bound to the surface, and ·H a molecule or ligand that has taken up a hydrogen.", "rates": {"about": "Rates are by transition-state theory, from each named method's energies on r²SCAN+rVV10's structures, with a value for each temperature. The spread is the range of the methods' logarithms. rev-vdW-DF2 and optB88-vdW are close kin, so their agreement shows little. Gases are ideal, with their translation, rigid rotation, symmetry number and spin. Calculated vibrations are r²SCAN+rVV10's harmonic ones, of the whole molecule and of the surface's light atoms that it engages. A small imaginary one counts as real, and any under 50 cm⁻¹ is raised to that. Estimated vibrations come from a rule of ours, which turns a gas's rigid motions into soft vibrations and is fitted to calculated ones, so their prefactors are only typical ones. On 919 calculated states, most of them outside that fit, it misses the free energy's thermal part by 12% on average (about 13-fold in a rate at 280 °C), and by far more with bulky ligands, so it's shifted to match a like calculated state where there is one. For a bulky precursor that is bonded or reacting on an insulator's layer, that shift instead comes from fits of ours to how tightly its structure is held, made on about 4,000 calculated states. With each face left out in turn, they miss those states' thermal part by 5% on average (about threefold in a rate at 250 °C). They're less sure in the most crowded states, and at a top that is no saddle. On a conductor's layer the same fits are used, and are less sure, since they were made on insulators. They're corrected there by half of their mean miss on the clean face, for that precursor or else for others. Every site is taken to cover 0.2 nm², to match the calculated one, to ignore its neighbours and to trap each molecule that strikes it while it's empty. Desorption follows from that by detailed balance. “At once” marks a constant over kT/h, about 10¹³ s⁻¹, where this theory fails and no spread is given. A reaction's rate is how fast an unreacted site is converted for good, if that were its only reaction. A product can fall back until its by-product leaves, or until a further step uses it up, which is assumed to take a second. Only the time that a site spends unreacted is counted, so a rate can exceed that step's. A layer's group that leaves as a molecule counts as lost only once it's in the gas. An H atom that splits off an arriving molecule on a metal is assumed not to return. The rate includes the wait for a molecule, so it can't exceed the collisions, and methods that all reach that limit may still differ on the barrier. Tunnelling, other conformers and a weakly bound molecule's free gliding are left out, so the spread isn't the whole error. These are single steps on an ideal face, and not rates of growth.", "celsius": [150, 250, 350], "pressures_Pa": {"precursor": 10, "inhibitor": 100, "co-reactant": 100}}, "surfaces": {"Ru(0001)": {"is": "bare Ru(0001)", "work_function_eV": {"r²SCAN+rVV10": 5.15}}, "TiO₂": {"is": "amorphous TiO₂ with 4.1 OH per nm²", "note": "This is one patch of 1.5 nm² of one glass, whose sites differ from each other and from other patches'. It has a hollow about 5 Å deep. In r²SCAN+rVV10 its three water molecules gain 1.35, 1.05 and 0.44 eV in turn, so the last is too weakly bound to stay even in moist air, and the second would probably desorb in a hot, dry reactor.", "slab's_band_edges_from_the_vacuum_eV": {"r²SCAN+rVV10": {"highest_filled": -7.82, "lowest_empty": -4.6}, "HSE06-D3(BJ)": {"highest_filled": -8.55, "lowest_empty": -4.15}}}}, "precursor_on_the_clean_surfaces": {"Ru(0001)": {"doubts": ["Some of these results are doubtful; see the notes after them."], "whole_molecule": {"shortest_distances_Å": {"its Ru to the face's Ru": 2.56, "its C to the face's Ru": 2.14}, "its_most_stretched_bond": "Ru–C, by 114%", "bader_charge_of_the_bound_molecule_e": -0.38, "binding_energy_eV": {"r²SCAN+rVV10": -3.15, "rev-vdW-DF2": -2.7, "optB88-vdW": -2.62, "spread": "0.53 eV (17%)"}, "vibrations": "calculated", "desorption": {"log10_prefactor_per_second_at_250_C": 18.1, "log10_rate_constant_per_second": {"r²SCAN+rVV10": [-20.3, -13.0, -8.0], "rev-vdW-DF2": [-15.0, -8.6, -4.3], "optB88-vdW": [-14.0, -7.9, -3.7], "spread": [6.3, 5.1, 4.3]}}}, "fastest_reaction_by_r²SCAN+rVV10_at_250_C": {"equation": "Ru(EtCp)₂ → C₁₄H₁₇Ru* + H*, by C–H scission", "doubts": ["Its top is the highest structure on the lowest way through all that DFT's search calculated, and may be no true saddle.", "Some of these results are doubtful; see the notes after them."], "sort": "scission of one of its C–H bonds", "lengths_at_its_top_Å": {"C–H, parting": 1.44}, "bader_charge_of_the_gas's_atoms_at_its_end_e": -0.59, "barrier_eV": {"r²SCAN+rVV10": 0.21, "rev-vdW-DF2": 0.18, "optB88-vdW": 0.22, "spread": "0.04 eV (19%)"}, "reaction_energy_eV": {"r²SCAN+rVV10": -3.94, "rev-vdW-DF2": -3.44, "optB88-vdW": -3.31, "spread": "0.63 eV (16%)"}, "vibrations": "calculated", "log10_prefactor_per_second_at_250_C": 13.0, "notes_on_the_results": {"doubts": ["An approximate top stands in for its transition state, so its rate is rough.", "On its path the molecule comes near its periodic image, so the values include that contact."]}}, "log10_rate_of_the_fastest_reaction_per_site_per_second": {"r²SCAN+rVV10": [4.2, 4.1, 4.1], "rev-vdW-DF2": [4.2, 4.1, 4.1], "optB88-vdW": [4.2, 4.1, 4.1], "spread": [0.0, 0.0, 0.0]}, "other_reactions": [{"equation": "Ru(EtCp)₂ → Ru(EtCp)* + EtCp*", "no_result": "DFT followed it, but its top, its product or its rate was unsound, so its values are left out. As calculated it wasn't clearly faster than those that are given, though it might be."}], "notes_on_the_results": {"doubts": ["The bound molecule comes within 2.3 Å of its periodic image, so its energy includes that contact.", "The bound molecule has a bond far longer than in the gas (Ru–C, by 114%), so it's only loosely called whole. Its binding, and the barriers that count from it, are those of a molecule that has already opened or partly come apart."]}}}, "inhibitor_on_the_clean_surfaces": {"Ru(0001)": {"whole_molecule": {"shortest_distances_Å": {"its C to the face's Ru": 2.15, "its N to the face's Ru": 2.21}, "its_most_stretched_bond": "C–C, by 4%", "bader_charge_of_the_bound_molecule_e": -0.29, "binding_energy_eV": {"r²SCAN+rVV10": -3.48, "rev-vdW-DF2": -3.03, "optB88-vdW": -2.75, "spread": "0.73 eV (21%)"}, "vibrations": "calculated", "desorption": {"log10_prefactor_per_second_at_250_C": 19.0, "log10_rate_constant_per_second": {"r²SCAN+rVV10": [-22.2, -14.3, -8.9], "rev-vdW-DF2": [-16.8, -10.0, -5.3], "optB88-vdW": [-13.5, -7.2, -3.0], "spread": [8.7, 7.1, 5.9]}}}, "fastest_reaction_by_r²SCAN+rVV10_at_250_C": {"equation": "aniline → NHPh* + H*, by N–H scission", "doubts": ["Some of these results are doubtful; see the notes after them."], "sort": "scission of its N–H bond", "lengths_at_its_top_Å": {"N–H, parting": 1.45}, "bader_charge_of_the_gas's_atoms_at_its_end_e": -1.01, "barrier_eV": {"r²SCAN+rVV10": 0.95, "rev-vdW-DF2": 0.91, "optB88-vdW": 0.94, "spread": "0.04 eV (4%)"}, "top_eV": {"r²SCAN+rVV10": -2.53, "rev-vdW-DF2": -2.12, "optB88-vdW": -1.8, "spread": "0.73 eV (29%)"}, "reaction_energy_eV": {"r²SCAN+rVV10": -3.47, "rev-vdW-DF2": -3.03, "optB88-vdW": -2.73, "spread": "0.74 eV (21%)"}, "vibrations": "calculated and estimated", "log10_prefactor_per_second_at_250_C": 13.3, "notes_on_the_results": {"doubts": ["By r²SCAN+rVV10 at 250 °C its H could return within a second, so its rate holds only if that H is carried off.", "Its reaction energy is that of a lower form of the product, to which no way was calculated."]}}, "log10_rate_of_the_fastest_reaction_per_site_per_second": {"r²SCAN+rVV10": [4.1, 5.3, 5.3], "rev-vdW-DF2": [4.6, 5.3, 5.3], "optB88-vdW": [4.2, 5.3, 5.3], "spread": [0.5, 0.0, 0.0]}, "other_reactions": [{"equation": "aniline → C₆H₆N* + H*, by C–H scission", "r²SCAN+rVV10": {"top_eV": -2.55, "reaction_energy_eV": -3.14}}]}, "TiO₂": {"cell": "1.46 nm², 117 atoms before the gas, 1×1 k-points and 540 eV", "whole_molecule": {"shortest_distances_Å": {"its N to the face's Ti": 2.33}, "bader_charge_of_the_bound_molecule_e": 0.12, "binding_energy_eV": {"r²SCAN+rVV10": -1.3, "rev-vdW-DF2": -1.12, "optB88-vdW": -1.36, "HSE06-D3(BJ)": -1.45, "ωB97M-V": -1.37, "spread": "0.33 eV (25%)"}, "vibrations": "calculated", "desorption": {"log10_prefactor_per_second_at_250_C": 17.9, "log10_rate_constant_per_second": {"r²SCAN+rVV10": [3.9, 6.6, 8.4], "rev-vdW-DF2": [6.1, 8.4, 9.9], "optB88-vdW": [3.3, 6.1, 8.0], "HSE06-D3(BJ)": [2.2, 5.2, 7.2], "ωB97M-V": [3.1, 5.9, 7.8], "spread": [3.9, 3.2, 2.7]}}}, "fastest_reaction_by_r²SCAN+rVV10_at_250_C": {"equation": "OH* + aniline → NHPh* + H₂O", "sort": "condensation of its N–H with the face's O–H group", "lengths_at_its_top_Å": {"N–H, parting": 1.33, "H–O, forming": 1.2, "Ti–N, forming": 2.13}, "barrier_eV": {"r²SCAN+rVV10": 1.1, "rev-vdW-DF2": 1.05, "HSE06-D3(BJ)": 1.08, "ωB97M-V": 1.28}, "top_eV": {"r²SCAN+rVV10": -0.2, "rev-vdW-DF2": -0.07, "optB88-vdW": -0.25, "HSE06-D3(BJ)": -0.37, "ωB97M-V": -0.09, "spread": "0.30 eV (150%)"}, "reaction_energy_with_the_by_product_in_the_gas_eV": {"r²SCAN+rVV10": 0.05, "rev-vdW-DF2": 0.08, "optB88-vdW": -0.09, "HSE06-D3(BJ)": -0.19, "ωB97M-V": 0.05, "spread": "0.27 eV"}, "desorption_barrier_of_the_by_product_eV": {"r²SCAN+rVV10": 0.86, "rev-vdW-DF2": 0.71, "optB88-vdW": 0.77, "HSE06-D3(BJ)": 0.79, "ωB97M-V": 0.84, "spread": "0.15 eV (17%)"}, "vibrations": "calculated", "log10_prefactor_per_second_at_250_C": 12.6}, "log10_rate_of_the_fastest_reaction_per_site_per_second": {"r²SCAN+rVV10": [0.8], "rev-vdW-DF2": [0.8, 0.7, 0.6], "optB88-vdW": [0.8, 2.3, 2.0], "HSE06-D3(BJ)": [1.2, 3.2, 3.0], "ωB97M-V": [-1.1, 0.8, 0.8]}, "other_reactions": [{"equation": "aniline → aniline*, which only swaps a proton with the face", "doubts": ["Some of these results are doubtful; see the notes after them."], "r²SCAN+rVV10": {"top_eV": -0.13, "reaction_energy_eV": -1.22}, "notes_on_the_results": {"doubts": ["At 250 °C its product mostly falls back.", "Its saddle is very loose, or another motion's.", "Bonds other than its own changed too, and the energies include that.", "Its product is the whole molecule again, so its energy is no scission's, and its rate is only that of the swap."]}}]}}, "inhibitor_layers": {"Ru(0001)": {"form": "a layer of C₆H₆N from aniline, held by N–Ru and C–Ru bonds (aniline → C₆H₆N* + ½ H₂)", "molecules_in_the_cell": 3, "height_Å": 2.6, "bonds_to_the_face": {"N–Ru": {"for_each_molecule": 1.0, "mean_Å": 2.14}, "C–Ru": {"for_each_molecule": 4.7, "mean_Å": 2.28}}, "share_of_the_face_hidden_from_above": 0.74, "widest_opening_from_above_Å": 3.6, "widest_opening_with_one_missing_Å": 6.8, "energy_of_adding_the_first_eV": {"r²SCAN+rVV10": -2.85, "rev-vdW-DF2": -2.47, "optB88-vdW": -2.26, "spread": "0.59 eV (21%)"}, "loss_by_H₂": {"equation": "C₆H₆N* + H₂ → aniline + H*", "doubts": ["Some of these results are doubtful; see the notes after them."], "top_eV": {"rev-vdW-DF2": -0.07, "optB88-vdW": 0.04}, "note": "In r²SCAN+rVV10 its top is crossed far faster than this, and the rate is set by the escape of what leaves.", "reaction_energy_with_the_by_product_adsorbed_eV": {"rev-vdW-DF2": -0.86, "optB88-vdW": -0.77}, "reaction_energy_with_the_by_product_in_the_gas_eV": {"r²SCAN+rVV10": 1.84, "rev-vdW-DF2": 1.58, "optB88-vdW": 1.45, "spread": "0.39 eV (21%)"}, "vibrations": "calculated", "log10_rate_per_molecule_per_second": {"r²SCAN+rVV10": [-14.5, -9.3, -6.3], "rev-vdW-DF2": [-10.7, -6.8, -4.2], "optB88-vdW": [-9.2, -5.6, -3.2], "spread": [5.3, 3.7, 3.1]}, "notes_on_the_results": {"doubts": ["The layer is crowded, in that its weakest molecule gains 0.5 eV less than a lone one in r²SCAN+rVV10. Any one molecule's loss can relieve that, so a fast loss may only thin the layer."]}}}, "TiO₂": {"form": "a layer of C₆H₆N from aniline, held by N–Ti bonds, in place of some of the face's OH (aniline + OH* → C₆H₆N* + H₂O)", "molecules_in_the_cell": 4, "molecules_per_nm2": 2.7, "height_Å": 3.8, "bonds_to_the_face": {"N–Ti": {"for_each_molecule": 1.2, "mean_Å": 2.01}}, "hydrogen_bonds": {"its N–H to the face's O": {"for_each_molecule": 0.2}}, "share_of_the_face_hidden_from_above": 0.73, "widest_opening_from_above_Å": 3.9, "widest_opening_with_one_missing_Å": 6.5, "face's_protons_left_in_the_cell": {"O–H": 2}, "energy_of_adding_the_first_eV": {"r²SCAN+rVV10": 0.05, "rev-vdW-DF2": 0.08, "optB88-vdW": -0.09, "HSE06-D3(BJ)": -0.2, "spread": "0.28 eV"}, "loss_by_heat": {"equation": "C₆H₆N* + H* → aniline", "doubts": ["The step C₆H₆N* + H* → aniline uses up a cell's 2 remaining acidic H, so by itself it can take at most 2 of its 4 molecules, and only thins the layer.", "Some of these results are doubtful; see the notes after them."], "top_eV": {"r²SCAN+rVV10": 0.55, "rev-vdW-DF2": 0.5, "optB88-vdW": 0.49, "HSE06-D3(BJ)": 0.6, "spread": "0.11 eV (20%)"}, "note": "In r²SCAN+rVV10 its top is crossed far faster than this, and the rate is set by the escape of what leaves.", "reaction_energy_with_the_by_product_adsorbed_eV": {"r²SCAN+rVV10": -0.29, "rev-vdW-DF2": -0.25, "optB88-vdW": -0.29, "HSE06-D3(BJ)": -0.29, "spread": "0.04 eV (14%)"}, "reaction_energy_with_the_by_product_in_the_gas_eV": {"r²SCAN+rVV10": 1.14, "rev-vdW-DF2": 0.97, "optB88-vdW": 1.19, "HSE06-D3(BJ)": 1.33, "spread": "0.36 eV (32%)"}, "vibrations": "calculated", "log10_rate_per_molecule_per_second": {"r²SCAN+rVV10": [2.7, 5.7, 7.6], "rev-vdW-DF2": [5.3, 7.7, 9.1], "optB88-vdW": [2.2, 5.2, 7.3], "HSE06-D3(BJ)": [0.4, 3.8, 6.1], "spread": [4.9, 3.9, 3.0]}, "notes_on_the_results": {"doubts": ["The layer is crowded, in that its weakest molecule gains 0.3 eV less than a lone one in r²SCAN+rVV10. Any one molecule's loss can relieve that, so a fast loss may only thin the layer."]}}, "loss_by_H₂": {"equation": "C₆H₆N* + H₂ → aniline + H*", "doubts": ["Some of these results are doubtful; see the notes after them."], "top_eV": {"r²SCAN+rVV10": 0.98, "rev-vdW-DF2": 1.03, "optB88-vdW": 1.01, "HSE06-D3(BJ)": 0.98, "spread": "0.05 eV (5%)"}, "reaction_energy_with_the_by_product_in_the_gas_eV": {"r²SCAN+rVV10": 1.46, "rev-vdW-DF2": 1.38, "optB88-vdW": 1.61, "HSE06-D3(BJ)": 1.47, "spread": "0.23 eV (16%)"}, "vibrations": "calculated", "log10_rate_per_molecule_per_second": {"r²SCAN+rVV10": [-9.9, -6.8, -5.1], "rev-vdW-DF2": [-9.6, -7.1, -5.4], "optB88-vdW": [-11.6, -7.9, -5.6], "HSE06-D3(BJ)": [-10.0, -6.8, -5.1], "spread": [2.0, 1.1, 0.5]}, "notes_on_the_results": {"doubts": ["The layer is crowded, in that its weakest molecule gains 0.3 eV less than a lone one in r²SCAN+rVV10. Any one molecule's loss can relieve that, so a fast loss may only thin the layer."]}}, "notes_on_the_results": {"doubts": ["At 200 °C, with the inhibitor at 100 Pa and what it gives off at 0.1 Pa, this layer's free energy is about 0.9 eV a cell above that of a layer of 1 molecule, by r²SCAN+rVV10 and a lone molecule's thermal terms. So it would fill only with more of the inhibitor, or less of that gas."]}}}, "precursor_on_a_full_layer": {"Ru(0001)": {"cell": "1.57 nm², with 139 atoms in the slab and its layer, 2×2 k-points and a cutoff of 510 eV", "not_searched": ["No further reaction was searched, since in the learned potential the precursor reacts freely with the face itself."], "whole_molecule": {"shortest_distances_Å": {"its H to the face's Ru": 2.76}, "height_of_its_Ru_above_the_undisturbed_layer's_highest_heavy_atom_Å": 3.2, "bader_charge_of_the_bound_molecule_e": -0.05, "binding_energy_eV": {"r²SCAN+rVV10": -1.04, "rev-vdW-DF2": -0.87, "optB88-vdW": -1.16, "spread": "0.29 eV (28%)"}, "vibrations": "estimated", "desorption": {"log10_prefactor_per_second_at_250_C": 18.2, "log10_rate_constant_per_second": {"r²SCAN+rVV10": [7.2, 9.3, 10.8], "rev-vdW-DF2": [9.2, 11.0, 12.1], "optB88-vdW": [5.8, 8.2, 9.8], "spread": [3.4, 2.8, 2.3]}}}, "fastest_reaction_by_r²SCAN+rVV10_at_250_C": {"equation": "Ru(EtCp)₂ → C₁₄H₁₇Ru* + H*, by C–H scission", "doubts": ["Some of these results are doubtful; see the notes after them."], "sort": "scission of one of its C–H bonds", "lengths_at_its_top_Å": {"C–H, parting": 1.45}, "barrier_eV": {"r²SCAN+rVV10": 0.27, "rev-vdW-DF2": 0.42, "optB88-vdW": 0.59, "spread": "0.32 eV (119%)"}, "top_eV": {"r²SCAN+rVV10": -0.77, "rev-vdW-DF2": -0.44, "optB88-vdW": -0.57, "spread": "0.33 eV (43%)"}, "reaction_energy_eV": {"r²SCAN+rVV10": -1.58, "rev-vdW-DF2": -1.19, "optB88-vdW": -1.29, "spread": "0.39 eV (25%)"}, "vibrations": "estimated", "log10_prefactor_per_second_at_250_C": 12.8, "notes_on_the_results": {"doubts": ["By r²SCAN+rVV10 at 250 °C its H could return within a second, so its rate holds only if that H is carried off."]}}, "log10_rate_of_the_fastest_reaction_per_site_per_second": {"r²SCAN+rVV10": [4.2, 4.1, 4.1], "rev-vdW-DF2": [4.1, 3.7, 3.0], "optB88-vdW": [4.2, 4.1, 3.8], "spread": [0.1, 0.4, 1.1]}}, "TiO₂": {"note": "These take the layer as given, though r²SCAN+rVV10 doesn't show it to stay at 150 or 250 or 350 °C.", "cell": "1.46 nm², with 161 atoms in the slab and its layer, 1×1 k-points and a cutoff of 540 eV", "not_searched": ["The clean face's reaction Ru(EtCp)₂ → Ru(EtCp)* + EtCp* wasn't searched here."], "whole_molecule": {"shortest_distances_Å": {"its H to the face's Ti": 3.11}, "height_of_its_Ru_above_the_undisturbed_layer's_highest_heavy_atom_Å": -0.5, "bader_charge_of_the_bound_molecule_e": -0.01, "binding_energy_eV": {"r²SCAN+rVV10": -1.1, "rev-vdW-DF2": -1.02, "optB88-vdW": -1.44, "HSE06-D3(BJ)": -1.23, "spread": "0.42 eV (38%)"}, "vibrations": "estimated", "desorption": {"log10_prefactor_per_second_at_250_C": 18.2, "log10_rate_constant_per_second": {"r²SCAN+rVV10": [6.5, 8.7, 10.3], "rev-vdW-DF2": [7.4, 9.5, 10.9], "optB88-vdW": [2.4, 5.5, 7.5], "HSE06-D3(BJ)": [4.9, 7.5, 9.2], "spread": [5.0, 4.0, 3.4]}}}, "fastest_reaction_by_r²SCAN+rVV10_at_250_C": {"equation": "[C₆H₅N]H* + Ru(EtCp)₂ → [C₆H₅N]Ru(EtCp)* + EtCpH, where the inhibitor's group is in square brackets", "doubts": ["Some of these results are doubtful; see the notes after them."], "sort": "an attack at the inhibitor's own N–H", "lengths_at_its_top_Å": {"N–H, parting": 1.35, "H–C, forming": 1.39, "Ru–N, forming": 2.1}, "barrier_eV": {"r²SCAN+rVV10": 2.49, "rev-vdW-DF2": 2.47, "optB88-vdW": 2.42, "HSE06-D3(BJ)": 2.81, "spread": "0.39 eV (16%)"}, "top_eV": {"r²SCAN+rVV10": 1.39, "rev-vdW-DF2": 1.45, "optB88-vdW": 0.98, "HSE06-D3(BJ)": 1.59, "spread": "0.61 eV (44%)"}, "reaction_energy_with_the_by_product_in_the_gas_eV": {"r²SCAN+rVV10": 1.37, "rev-vdW-DF2": 1.37, "optB88-vdW": 1.02, "HSE06-D3(BJ)": 1.47, "spread": "0.45 eV (33%)"}, "desorption_barrier_of_the_by_product_eV": {"r²SCAN+rVV10": 1.04, "rev-vdW-DF2": 0.96, "optB88-vdW": 1.1, "HSE06-D3(BJ)": 0.98, "spread": "0.14 eV (13%)"}, "vibrations": "estimated", "log10_prefactor_per_second_at_250_C": 12.3, "notes_on_the_results": {"doubts": ["Its saddle wasn't followed down to the reactants and the products.", "Other bonds changed too, or an inhibitor was pushed up, and the energies include that."]}}, "log10_rate_of_the_fastest_reaction_per_site_per_second": {"r²SCAN+rVV10": [-18.0, -15.0, -12.9], "rev-vdW-DF2": [-18.7, -15.5, -13.3], "optB88-vdW": [-14.9, -11.0, -9.5], "HSE06-D3(BJ)": [-20.4, -16.9, -14.5], "spread": [5.5, 5.9, 5.0]}, "other_reactions": [{"equation": "O–H* + Ru(EtCp)₂ → O–Ru(EtCp)* + EtCpH", "r²SCAN+rVV10": {"top_eV": 1.49, "reaction_energy_with_the_by_product_in_the_gas_eV": 1.65}}]}}, "precursor_on_a_layer_with_one_molecule_missing": {"Ru(0001)": {"cell": "1.57 nm², with 126 atoms in the slab and its layer, 2×2 k-points and a cutoff of 510 eV", "not_searched": ["No further reaction was searched, since in the learned potential the precursor reacts freely with the face itself."], "whole_molecule": {"shortest_distances_Å": {"its C to the face's Ru": 2.17, "its Ru to the face's Ru": 2.52}, "height_of_its_Ru_above_the_undisturbed_layer's_highest_heavy_atom_Å": 0.0, "bader_charge_of_the_bound_molecule_e": -0.59, "binding_energy_eV": {"r²SCAN+rVV10": -1.99, "rev-vdW-DF2": -1.62, "optB88-vdW": -1.64, "spread": "0.37 eV (19%)"}, "vibrations": "estimated", "desorption": {"log10_prefactor_per_second_at_250_C": 19.0, "log10_rate_constant_per_second": {"r²SCAN+rVV10": [-4.4, 0.1, 3.1], "rev-vdW-DF2": [0.0, 3.7, 6.1], "optB88-vdW": [-0.2, 3.5, 6.0], "spread": [4.4, 3.6, 3.0]}}}, "fastest_reaction_by_r²SCAN+rVV10_at_250_C": {"equation": "Ru(EtCp)₂ → C₁₄H₁₇Ru* + H*, by C–H scission", "sort": "scission of one of its C–H bonds", "lengths_at_its_top_Å": {"C–H, parting": 1.45}, "barrier_eV": {"r²SCAN+rVV10": 0.37, "rev-vdW-DF2": 0.4, "optB88-vdW": 0.53, "spread": "0.16 eV (43%)"}, "top_eV": {"r²SCAN+rVV10": -1.63, "rev-vdW-DF2": -1.22}, "reaction_energy_eV": {"r²SCAN+rVV10": -2.4, "rev-vdW-DF2": -1.94, "optB88-vdW": -1.83, "spread": "0.57 eV (24%)"}, "vibrations": "estimated", "log10_prefactor_per_second_at_250_C": 12.6}, "log10_rate_of_the_fastest_reaction_per_site_per_second": {"r²SCAN+rVV10": [4.2, 4.1, 4.1], "rev-vdW-DF2": [4.2, 4.1, 4.1], "optB88-vdW": [4.2, 4.1, 4.1], "spread": [0.0, 0.0, 0.0]}}, "TiO₂": {"note": "These take the layer as given, though r²SCAN+rVV10 doesn't show it to stay at 150 or 250 or 350 °C.", "cell": "1.46 nm², with 150 atoms in the slab and its layer, 1×1 k-points and a cutoff of 540 eV", "not_searched": ["The clean face's reaction Ru(EtCp)₂ → Ru(EtCp)* + EtCp* wasn't searched here."], "whole_molecule": {"shortest_distances_Å": {"its C to the face's Ti": 3.26}, "height_of_its_Ru_above_the_undisturbed_layer's_highest_heavy_atom_Å": -1.0, "bader_charge_of_the_bound_molecule_e": 0.0, "binding_energy_eV": {"r²SCAN+rVV10": -1.14, "rev-vdW-DF2": -1.01, "optB88-vdW": -1.4, "HSE06-D3(BJ)": -1.28, "spread": "0.39 eV (34%)"}, "vibrations": "estimated", "desorption": {"log10_prefactor_per_second_at_250_C": 18.2, "log10_rate_constant_per_second": {"r²SCAN+rVV10": [6.0, 8.4, 10.0], "rev-vdW-DF2": [7.6, 9.6, 11.0], "optB88-vdW": [2.9, 5.9, 7.8], "HSE06-D3(BJ)": [4.3, 7.0, 8.8], "spread": [4.7, 3.7, 3.2]}}}, "log10_rate_of_the_fastest_reaction_per_site_per_second": {"r²SCAN+rVV10": [-11.2, -9.1, -7.7], "rev-vdW-DF2": [-10.6, -8.6, -7.3], "optB88-vdW": [-6.1, -4.0, -3.3], "HSE06-D3(BJ)": [-12.6, -10.1, -8.5], "spread": [6.5, 6.1, 5.2]}, "other_reactions": [{"equation": "[C₆H₅N]H* + Ru(EtCp)₂ → [C₆H₅N]Ru(EtCp)* + EtCpH, where the inhibitor's group is in square brackets", "doubts": ["Some of these results are doubtful; see the notes after them."], "r²SCAN+rVV10": {"top_eV": 1.33, "reaction_energy_with_the_by_product_in_the_gas_eV": 1.05}, "notes_on_the_results": {"doubts": ["Its saddle wasn't followed down to the reactants and the products."]}}]}}, "comparison": {"about": "These are calculated steps on ideal slabs, and no forecast of whether or where a film grows, even where the methods agree. A rule that we built on such steps called 22 of 50 published cases of selective deposition rightly (44%), where always saying “no selectivity” gets 25. What follows comes from the same states as the rates above. The precursor's uptake is how often an empty site gains it for at least a second. Where the bound molecule stays that long, every collision is assumed to count, less any that a calculated saddle before that state turns back. Otherwise it's the collisions times the chance of its likeliest reaction that leaves its central atom there. It has a range where a product can fall back or carry that atom off, or where the whole molecule, if it ignored its neighbours, would fill most sites but leaves within a second, as the further step that uses that state up takes a second or no time. Where r²SCAN+rVV10 has a by-product leave within that second, its calculated exit is the further step, and gives no range. By our own criterion the inhibitor stays where a lone molecule takes the layer's form within 100 s at 100 Pa, and then can't return to the gas within a second. A form that loses an H to a metal, or an acidic one to a bare metallic nitride's N or a metal's adsorbed O (whose hop to the metal is assumed), stays instead unless it's over 0.2 eV uphill in free energy, with that H adsorbed or gone as H₂ at 0.1 Pa, and always where we lack the H's energy. The layer is then taken to be complete, unless heat removes one of its molecules, or takes one over the top of a scission on a metal (other than a β hydrogen's), within a second, which may only thin it, and the precursor then has no rate. Nor has it where a form that wouldn't last crosses such a top, or loses one of two fragments other than H, sooner than it returns to the gas. Otherwise, where no form stays the surface is taken to be clean, though a few molecules may still break there, and where only another form does, whose layer wasn't calculated, the precursor has no rate. A layer is full by our own cut-off on what a further molecule gains, and a missing molecule's site is as it was before the inhibitor came. Further bonds, cross-links and reactions of a molecule's leftover ligands are left out, and only a few sorts of loss were searched. A form that has given off a by-product is assumed not to return, though on a hydroxylated oxide it might, by taking a neighbouring OH's proton.", "the_inhibitor's_fate": {"Ru(0001)": {"note": "These leave out its decomposition, which has no calculated rate.", "r²SCAN+rVV10": ["stays unless it decomposes", "stays unless it decomposes", "stays unless it decomposes"], "rev-vdW-DF2": ["stays unless it decomposes", "stays unless it decomposes", "stays unless it decomposes"], "optB88-vdW": ["stays unless it decomposes", "stays unless it decomposes", "stays unless it decomposes"]}, "TiO₂": {"r²SCAN+rVV10": ["is thinned by heat", "is thinned by heat", "is thinned by heat"], "rev-vdW-DF2": ["is thinned by heat", "is thinned by heat", "is thinned by heat"], "optB88-vdW": ["is thinned by heat", "is thinned by heat", "is thinned by heat"], "HSE06-D3(BJ)": ["is thinned by heat", "is thinned by heat", "is thinned by heat"], "ωB97M-V": ["is thinned by heat", "is thinned by heat", "is thinned by heat"]}}, "log10_of_the_precursor's_uptake_on_Ru(0001)_over_that_on_TiO₂": {"without the inhibitor": {"r²SCAN+rVV10": ["0.0 to 13.8", 11.3, 9.8], "rev-vdW-DF2": [14.1, 11.6, 10.2], "optB88-vdW": ["0.0 to 10.8", 9.4, 8.0], "spread": [14.1, 2.2, 2.2]}}, "at_250_C": {"the inhibitor": "By r²SCAN+rVV10, on Ru(0001) the inhibitor stays unless it decomposes, and on TiO₂ it is thinned by heat. On Ru(0001) one more molecule would still lower the free energy, by about 0.2 eV, so a real layer may be denser, and may block better. On Ru(0001) no rate is given for the layer's loss by heat. On TiO₂ heat removes a better-held molecule of the layer in about 10^-6 s (C₆H₆N* + H* → aniline, +1.1 eV), but that uses up the acidic H, and so only thins it. What that leaves can differ from the calculated gap. The film's own surface is like Ru(0001), so in this model further doses of the inhibitor would fare on the film as they do there.", "without the inhibitor": "By r²SCAN+rVV10, on Ru(0001) the precursor binds by 3.2 eV and stays, and is assumed to be taken up at every collision, which is an upper limit, as any barrier on its way in is left out. On Ru(0001) its bound state already has a bond far longer than in the gas, and so is partly reacted. On TiO₂ the precursor is taken up by reacting (O–H* + Ru(EtCp)₂ → O–Ru(EtCp)* + EtCpH), at about 10^-7 s⁻¹. Its calculated uptake is at least tenfold faster on Ru(0001) by all 3 methods."}}}